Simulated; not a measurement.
{"formula": "Ba2Co2As2N", "space_group": "P-1", "property": "relaxed structure and formation energy", "method": {"name": "r²SCAN", "program": "dft", "known_error": "On magnetic metals in our tests, it missed measured formation enthalpies by 0.08 eV per atom and volumes by 2% on average. Its competing phases and elements may have used any of our builds. Put on one zero, their energies agreed within 0.13 meV per atom in nine of ten, but about one magnetic run in fifty ended in another state."}, "notes": ["A learned potential took the relaxation's first steps, and DFT finished it. No distortion of lower symmetry was looked for, except any that an order of spins or orbitals brings, so the crystal may be unstable against one.", "The hull is built from a list of measured and predicted phases of these elements, in the same method. Most of those were relaxed by a learned potential and then loosely by DFT, which in a few left the potential's cell as it was.", "In our tests the cohesive energies of 22 transition metals missed by 0.4 eV per atom on average, and a compound carries its elements' errors in proportion.", "The states at the Fermi level are averaged over about 0.1 eV.", "r²SCAN can give a metal moments that are too large, or that the real one lacks, and can choose the wrong order.", "r²SCAN puts the magnetic metals Cr, Fe and Co too low in energy beside many of their compounds, so this crystal's energy above the hull may be too high."], "values": {"formation_energy_eV_per_atom": -0.743, "energy_above_hull_meV_per_atom": 4, "cohesive_energy_eV_per_atom": 4.18, "band_gap_eV": 0.0, "states_at_fermi_level_per_eV_per_atom": 0.34, "unenhanced_sommerfeld_coefficient_mJ_per_K2_per_mol_of_atoms": 0.8, "density_g_per_cm3": 6.19, "volume_Å3_per_atom": 21.31, "magnetic_order": "antiferromagnetic", "kind_of_order_is_decided_in_this_method": true, "net_moment_μB_per_formula_unit": 0.0, "dimensions_of_bonding": 3, "is_polar": false, "nearest_neighbours_Å": {"Co–N": 1.77, "Co–As": 2.36, "Ba–N": 2.85}, "neighbours": {"Ba": "2 N at 2.85 and 2.92 Å (92° apart), 4 Co at 3.21 to 3.48 Å and 5 As at 3.28 to 3.55 Å [1 more As at 3.76 Å]", "Co": "1 N at 1.77 Å and 3 As (1 at 2.36, 1 at 2.46 and 1 at 2.47 Å) [CoNAs₃, with angles of 87 to 119°]", "As": "3 Co (1 at 2.36, 1 at 2.46 and 1 at 2.47 Å) and 5 Ba at 3.28 to 3.55 Å", "N": "2 Co at 1.77 Å (180° apart) and 4 Ba (2 at 2.85 and 2 at 2.92 Å)"}, "shortest_distances_of_other_pairs_Å": {"Co–Co": 3.14, "Ba–Ba": 3.71}, "lowest_mixture_of_other_formulas": [{"formula": "Ba3As4", "space_group": "Fdd2", "share_of_atoms": 0.5, "formation_energy_eV_per_atom": -1.203, "structure_is_by_analogy": true}, {"formula": "Co", "share_of_atoms": 0.286}, {"formula": "BaN2", "space_group": "C2/c", "share_of_atoms": 0.214, "formation_energy_eV_per_atom": -0.68, "structure_is_from": "the Materials Project"}], "energy_above_that_mixture_meV_per_atom": 4}, "structure": {"cell": {"a": 4.136, "b": 6.161, "c": 6.669, "alpha": 98.41, "beta": 107.58, "gamma": 107.48}, "sites": [["Ba", "2i", 0.248, 0.7967, 0.6925], ["Co", "2i", 0.0666, 0.2689, 0.9256], ["As", "2i", 0.4447, 0.6292, 0.2235], ["N", "1a", 0, 0, 0]], "relaxed_in": "r²SCAN", "before_relaxation": {"source": "a calculated one from the Alexandria database", "space_group": "C2/m", "cell": {"a": 11.648, "b": 4.125, "c": 7.553, "beta": 125.04}, "sites": [["Ba", "4i", 0.4446, 0, 0.6882], ["Co", "4i", 0.1692, 0, 0.0656], ["As", "4i", 0.2047, 0, 0.7806], ["N", "2a", 0, 0, 0]]}}, "notes_on_the_results": {"notes": ["The crystal's relaxation began in space group C2/m with 7 atoms in the primitive cell, and didn't keep that symmetry.", "Through its 5 As and 2 N, Ba shares faces with 3 Ba, edges with 5 Ba and 6 Co, and corners with 6 Ba and 7 Co. Through its 3 As and 1 N, Co shares edges with 6 Ba and 2 Co, and corners with 7 Ba and 3 Co (Co–N/As–Co 118 to 180°).", "The formation energy is relative to bcc Ba, ferromagnetic fcc Co (lower in r²SCAN than its usual form), black As (not its usual form) and N₂ molecules.", "No other structure of this formula was found to lie lower."]}, "run_times": {"relaxation_and_ground_state": ["The learned potential PET-OMat, first guess at the structure, which DFT may not use (7 atoms): 10 s on 4 vCPUs (AMD EPYC).", "r²SCAN single point, 5 runs (7 atoms): from 11 s (320 k-points, light settings) to 16 s (72 k-points, spin-polarised) on 4 vCPUs (AMD EPYC), summing to 70 s.", "r²SCAN single point, 28 runs: from 9 s (7 atoms, 672 k-points) to 71 s (28 atoms, 192 k-points, spin-polarised) on 16 vCPUs (AMD EPYC), summing to 10 min.", "r²SCAN relaxation, 5 runs: from 10 s (7 atoms, 288 k-points, 5 steps) to 81 s (28 atoms, 72 k-points, spin-polarised, 10 steps) on 16 vCPUs (AMD EPYC), summing to 3.9 min.", "r²SCAN single point with band energies (14 atoms, 384 k-points, bands at 426 k-points, spin-polarised): 1.7 min on 16 vCPUs (AMD EPYC).", "Together these used 4.2 vCPU-hours."]}}